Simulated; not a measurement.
{"formula": "Sr3Al2As4", "space_group": "C2/c", "property": "barrier to an ion's migration", "of": {"ion": "Sr", "charge": 2, "mechanism": "vacancy", "path": "the easiest"}, "method": {"name": "r²SCAN+rVV10 in a supercell, on paths from nudged elastic bands in the learned potential PET-MAD", "program": "The DFT code, with UPET 0.3.1 and ASE 3.30 for the paths", "known_error": "For doubly charged ions in crystals without moments we have compared only four barriers with measurements, which plain r²SCAN missed by 0.1 to 0.3 eV, three of them too low."}, "notes": ["The barrier is the least energy, above the lowest form of one isolated vacancy, at which the hops that were found join into an endless path. The energy to make the vacancy, its binding to other defects, and zero-point motion are left out.", "The supercell has 72 atoms and repeats every 12.5 Å, with the crystal's lattice held. The vacancy is made by removing Sr²⁺, against a uniform background charge, so no polaron goes with it.", "The potential's own figures and the size corrections come from structures that the learned potential PET-MAD relaxed and DFT didn't. The potential was trained on r²SCAN, and has no notion of charge.", "Each energy has its own size correction, for the strain between the defect and its periodic copies, which the potential finds in a cell of 288 atoms.", "An element's sites are numbered in the order in which the structure lists them.", "The search follows a limited number of forms and hops, and can miss a lower path.", "Fixed settings of the search for hops, unless a run says otherwise: BFGS relaxes the defect's forms to 0.015 eV/Å or for 150 steps, whichever comes first. Each hop is first relaxed halfway along, in up to 5 of the roomiest ways past the atoms in between. Only hops that may bear on a barrier, and a few more, get a band, by one of those ways. Another way gets one only if its middle lies below that band's top, so a lower way can be missed. A band starts with 5 to 9 images between its ends, and has springs of 1 eV/Å² and the improved tangent. FIRE moves it to 0.3 eV/Å or for 25 steps, and then, with its top image climbing and looser limits for the others, to 0.04 eV/Å or for 80 steps. A band that passes a resting place is split there. A top image that hasn't settled is then moved on its own, by BFGS. A hop is given up if its ends relax to other places, if over 0.12 eV/Å is left on its top image, or if an atom jumps over 2.2 Å between images. In a larger cell BFGS relaxes each form and saddle to 0.01 eV/Å or for 110 steps, with a saddle kept from moving along its unstable mode, or along its band if none is found. It counts as lost there if its fastest atom's distance to one of its 4 nearest neighbours changes by over 0.3 Å. Any band still running 120 minutes into the search is stopped, and so is any relaxation at 180 minutes.", "Fixed settings of the denser bands in PET-MAD: up to 12 hops that still have no saddle, and may decide the easiest path or the barrier that was asked for, get such bands from two starts, and keep the lower. Those have 7 to 35 images between their ends, whatever number the run has set, and springs of 5 eV/Å². FIRE moves them whole for up to 250 steps, and only then do their top images climb, by BFGS. They are given up 220 minutes into the search, and in this potential the search's other two limits on time are 180 minutes longer than usual.", "Fixed settings of DFT's correction of a hop: it takes up to 10 quasi-Newton steps, which start from the potential's force constants and move no atom over 0.2 Å. They end once the next is predicted to change the energy by under 0.02 eV, or 0.06 after the last that is allowed, and that change is added. A saddle whose first forces reach 0.15 eV/Å (rms) is also tested by a step off it, if any step is left.", "The remaining notes are on the crystal's structure and ground state.", "The gap in r²SCAN+rVV10 is typically 20 to 30% too narrow, by our tests."], "structure": {"cell": {"a": 13.5, "b": 10.442, "c": 6.806, "beta": 90.48}, "sites": [["Sr", "4e", 0, 0.0982, 0.25], ["Sr", "8f", 0.1221, 0.3704, 0.5381], ["Al", "8f", 0.205, 0.1234, 0.9189], ["As", "8f", 0.116, 0.3245, 0.0245], ["As", "8f", 0.159, 0.0822, 0.5741]], "relaxed_in": "r²SCAN+rVV10", "starting_structure": "a calculated one from the Materials Project"}, "values": {"barrier_eV": 0.95, "path_crosses_the_crystal": "along c", "hops_calculated_in_DFT": [{"between": "Sr1 and Sr2", "length_Å": 3.82, "saddle_above_the_lowest_form_eV": 0.88}, {"between": "Sr2 and Sr2", "length_Å": 4.4, "direction": "in the ac plane", "saddle_above_the_lowest_form_eV": 0.95}, {"between": "Sr1 and Sr1", "length_Å": 3.97, "direction": "in the bc plane", "saddle_above_the_lowest_form_eV": 1.08}], "energy_above_the_lowest_form_eV": {"Sr1": 0.0, "Sr2": 0.01}, "neighbours_of_the_moving_ion": {"at_the_limiting_saddle": "4 As at 2.90 to 3.17 Å and 2 Al at 3.56 Å", "nearest_other_atom_there": "Sr at 3.93 Å", "nearest_As_there_had_they_not_moved": "2.45 to 3.36 Å", "nearest_As_when_it_is_on_its_lattice_site": "6 at 3.06 to 3.53 Å"}, "size_correction_in_the_barrier_eV": -0.05, "by_the_learned_potential_alone": {"barrier_eV": 0.97, "energies_along_the_limiting_hop_without_size_correction_eV": [0.03, 0.22, 0.67, 0.97, 1.03, 0.97, 0.66, 0.22, 0.02], "limiting_hop_bows_by_Å": 0.8}}, "ground_state": {"method": "r²SCAN+rVV10", "program": "dft", "energy_above_hull_meV_per_atom": 0, "magnetic_order": "none"}, "notes_on_the_results": {"notes": ["As the potential relaxes it, without DFT, the vacancy is lowest at Sr1. It is as low at Sr2.", "On the potential's vacancy and saddle, r²SCAN+rVV10 found forces of 0.06 eV/Å (rms). Relaxing them in r²SCAN+rVV10 moved atoms by up to 0.07 Å. That took 1 step for the vacancy and 1 step for the saddle.", "Of 12 candidate hops, the potential has a finished band for 7. With no correction for the cell's size, it has the limiting hop's top at 1.03 eV. The lowest hops that this calculation left to the potential are one from Sr2 to Sr2, of 4.35 Å along ⟨012⟩, with its top at 1.25 eV; one from Sr2 to Sr2, of 4.31 Å, at 1.85 eV; one from Sr2 to Sr2, of 4.29 Å, at 1.91 eV. Those with no finished band include one from Sr1 to Sr2, of 5.30 Å, whose roughly relaxed middle lies at 2.67 eV.", "By the potential alone, on structures that it relaxed and with its size corrections, joining hops into one network in the bc plane takes 0.13 eV more than its own easiest path.", "Joining hops into one network in all three directions takes 1.93 eV, by a calculation that rests partly on structures which only the potential relaxed.", "In the supercell the potential has 1.03 eV for the saddle that limits its own easiest path, and on the same structures, with no atom moved, a second potential, PET-OMat, has 0.92 eV."]}, "run_times": {"this_property": ["The learned potential PET-MAD, relaxations and nudged elastic bands for a vacancy's hops, then single points of the smaller cell in PET-OMat (71 atoms, at least 7 paths, minima and saddles relaxed again with 287 atoms): 5.3 min on 16 vCPUs (AMD EPYC).", "The learned potential PET-MAD, finite-difference Hessian to precondition DFT's steps, 5 runs (71 atoms): 44 to 51 s each on 4 vCPUs (AMD EPYC), summing to 3.9 min.", "r²SCAN+rVV10 single point, 10 runs (71 atoms, 1 k-point, charged cell): 14 to 24 s each on 16 vCPUs, summing to 2.8 min.", "Together these used 2.4 vCPU-hours."]}}